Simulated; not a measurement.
{"formula": "YbAgSb", "space_group": "Pnma", "property": "plasma frequency and Fermi velocity", "method": {"name": "r²SCAN", "program": "The DFT code and BoltzTraP2 26.3.1", "known_error": "In our tests on 28 metals, its plasma frequencies missed the measured ones by 13% in the median and were mostly too high, most of all in the magnets Fe and FeSn, at 1.7 and 2.6 times the measured."}, "notes": ["BoltzTraP2 interpolated the bands from 320 irreducible k-points. The sums over the Fermi surface are at 300 K, without spin–orbit coupling. The plasma frequency is Drude's, unscreened. All electrons are taken to have one mean free path λ, which isn't calculated. Correlations that make electrons heavier are left out.", "The remaining notes are on the crystal's structure and ground state.", "r²SCAN binds trivalent Yb too weakly, by about 0.6 eV for each Yb atom beyond its usual error, and divalent YbCl₂ by 0.4, in our tests against measurement."], "caution": "Some of these results are doubtful; see the notes after them.", "structure": {"cell": {"a": 7.574, "b": 4.526, "c": 8.511}, "sites": [["Yb", "4c", 0.0266, 0.25, 0.1969], ["Ag", "4c", 0.1399, 0.25, 0.566], ["Sb", "4c", 0.2511, 0.25, 0.8867]], "relaxed_in": "r²SCAN", "starting_structure": "a measured one from the Crystallography Open Database"}, "values": {"plasma_frequency_eV": 1.37, "rms_fermi_velocity_1e5_m_per_s": 2.62, "resistivity_times_mean_free_path_1e-16_ohm_m2": 80.6, "lowest_plasma_frequency_eV": 0.97, "highest_plasma_frequency_eV": 1.61, "resistivity_times_mean_free_path_along_best_axis_1e-16_ohm_m2": 65.9, "resistivity_times_mean_free_path_along_worst_axis_1e-16_ohm_m2": 129}, "ground_state": {"method": "r²SCAN", "program": "dft", "energy_above_hull_meV_per_atom": 0, "magnetic_order": "none"}, "notes_on_the_results": {"notes": ["The plasma frequency is 1.61 eV along c, 1.44 along b and 0.97 along a, with a root mean square of 1.37. On their own k-mesh, these sums have 0.25 states per eV and atom at the Fermi level.", "The resistivity times λ is 65.9 × 10⁻¹⁶ Ω m² along c, 70.1 along b and 129 along a, with a harmonic mean of 80.6.", "r²SCAN puts ytterbium's filled 4f states too high, so the real crystal may be a semiconductor, with no Fermi surface.", "The remaining notes are on the crystal's structure and ground state.", "r²SCAN puts ytterbium's filled 4f states too high, which often closes a gap. In that functional the crystal's electrons nearly fill whole bands, so the real one may well be a semiconductor.", "Spin–orbit coupling takes the ground state's density of states at the Fermi level from 0.31 to 4.23 per eV per atom. So large a change may come from a sharp peak, and is then unreliable."]}, "run_times": {"this_property": ["r²SCAN single point with band energies, 5 runs (12 atoms, 168 k-points): from 15 s (bands at 60 k-points) to 29 s (bands at 320 k-points) on 16 vCPUs (AMD EPYC), summing to 1.9 min.", "BoltzTraP2, band interpolation and Boltzmann transport, 3 runs (12 atoms): from 10 s (30 bands, 140 irreducible k-points) to 12 s (32 bands, 60 irreducible k-points) on 4 vCPUs (AMD EPYC), summing to 33 s.", "Together these used 33 vCPU-minutes."]}}